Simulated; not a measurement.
{"material": "amorphous SiO₂/largely crystalline HfO₂ with an oxide layer of 75% Ti and 25% Y", "family": "dipole layers between amorphous silica and largely crystalline hafnia", "design": {"dopant": "Ti", "codopant": "Y", "share": 25}, "added_cations_1e14_per_cm2": {"Ti": 5.44, "Y": 1.81}, "method": "Learned potentials made this structure. NEP89 quenched the two films, and PET-MAD relaxed them, and then, with every mass set to 25 u, melted the middle of the stack at 5000 K, held it at 3200 K for 4.5 ps, cooled it to 1400 K in 9 ps and then to 100 K, and relaxed it. r²SCAN at 500 eV (PAW, Γ point, dipole correction) then relaxed it for up to 12 steps, towards 0.12 eV/Å. Atoms tagged 0 stayed where the potentials put them, and those tagged 2 moved as one body. The undoped stacks' and crystalline oxides' values were calculated beforehand in the DFT code, with the same PAW files. A threshold shift is the vacuum step of a blank, which is the same stack with a layer of HfO₂, less this stack's.", "check_against_measurements": "This method missed its check: for six elements, differences between mean shifts were 0.32 V off, where 0.25 was allowed and predicting no change gives 0.44. That supports a large change's direction, and not its size. The other quantities are unchecked. Measured with Ti alone, in other stacks: about +0.25 V for 1 nm of its oxide (Maeng et al., Applied Physics Letters 96, 082905, 2010). Measured with Y alone, in other stacks: −0.14 V for 0.1 nm of its oxide, and −0.22 V for 0.7 nm (Zheng et al., IEEE Transactions on Electron Devices, 2022).", "limits": "There is no silicon channel, gate metal or fixed charge, and the layer was put at the interface by hand. The potentials have no explicit long-range electrostatics. PET-MAD's energies favour large dipoles more than r²SCAN's do, so it probably exaggerates differences between layers. The slab's free faces can set its gap. The melt's height is fixed by an assumed volume for each oxide, which the added thickness mostly repeats.", "note": "This is one small glass. Its step scatters from glass to glass by 0.6 to 1.2 V, depending on the layer, so only the mean of many is a prediction. A state's shares are as the DFT code divides it among the atoms, and another division would give other shares.", "zero_of_the_shifts": "The blank only adds HfO₂ to HfO₂, which should shift nothing, yet its vacuum step lies 0.26 ± 0.05 V from that of the stack with no layer, for an unknown cause. So the zero of these shifts is unsure by about that much, and those from the blank were mostly more negative than the measured ones. This layer's mean shift is negative from the blank and positive from the stack with no layer, so the calculation doesn't show which way it moves a threshold.", "threshold_shift_of_all_cells_V": {"mean": -0.105, "standard_error": 0.063, "cells": 127, "mean_from_the_stack_with_no_layer": 0.158}, "r2SCAN": {"vacuum_step_hafnia_less_silica_eV": -1.588, "slab_gap_eV": 3.175, "highest_filled_state_shares": {"Si": 0.0, "O": 0.94, "Hf": 0.04, "Ti": 0.01, "Y": 0.01}, "lowest_empty_state_shares": {"Si": 0.0, "O": 0.22, "Hf": 0.06, "Ti": 0.72, "Y": 0.0}, "threshold_shift_V": -0.325, "largest_force_left_eV_per_angstrom": 0.084, "dopants": {"Ti": {"effective_coordination_number": 4.37, "oxygen_bond_angstrom": 1.868, "share_of_its_oxygens_on_Si": 0.27, "share_of_its_oxygens_on_Hf": 0.73}, "Y": {"effective_coordination_number": 6.59, "oxygen_bond_angstrom": 2.353, "share_of_its_oxygens_on_Si": 0.0, "share_of_its_oxygens_on_Hf": 0.94}}, "Si_O_Si_bridges": 42, "oxygens_on_one_Si": 12, "O_O_bonds": 0}, "structure_from_the_learned_potentials": {"cell_angstrom": [10.5, 10.5, 29.0], "elements": "Si Si O O O O Si Si O Si Si Si O O Si O O O O O Si Si Si O Si Si O O Si Si O Si O O O O O Si Si O O O O O O O O O O O Si O Si O O O Si O O O Si O O O O O O O O Si Si O O O O O O O O Hf Hf O Hf Hf O O Hf O O Hf Hf O O O Hf O O O O O O O Hf O O Hf Hf Hf Hf O O Hf Hf O O O Hf Hf O O O O O O Hf O O Hf Hf O O O O Hf O O Hf O O O Hf O Hf O O Ti Ti O O O O O Ti O O O Ti O O Y O O Ti O O Y Ti", "tags": "01010001011101111101010101100000111011110001101110110101101000011001101012222211222222211221121212121111111222211221222111212212121221111122111111111111111111111111111", "positions_angstrom": [[0.085, 1.847, 6.284], [1.008, 8.077, 9.263], [5.733, 1.923, 8.946], [1.405, 2.51, 11.498], [9.48, 2.924, 5.653], [9.494, 8.159, 6.224], [8.336, 3.964, 6.28], [3.355, 9.515, 13.244], [6.788, 7.422, 5.994], [2.902, 3.142, 11.326], [6.849, 1.291, 9.923], [3.196, 1.843, 13.85], [6.843, 3.628, 5.705], [4.322, 9.659, 11.95], [5.399, 9.099, 10.852], [8.858, 5.76, 15.657], [2.815, 4.654, 11.862], [7.827, 6.994, 13.579], [8.656, 5.58, 6.175], [6.378, 8.175, 11.731], [0.212, 9.227, 6.575], [10.324, 2.265, 11.358], [4.4, 2.756, 8.551], [10.044, 8.94, 12.739], [8.275, 7.118, 6.656], [8.842, 7.377, 9.723], [1.053, 8.962, 10.619], [4.267, 8.167, 5.212], [3.259, 9.254, 5.963], [3.869, 7.798, 8.331], [1.657, 8.867, 5.852], [5.261, 3.991, 5.966], [7.31, 3.933, 17.19], [8.127, 6.46, 10.872], [2.301, 8.316, 12.925], [4.216, 2.88, 5.341], [2.54, 0.384, 13.54], [7.747, 2.166, 12.758], [7.129, 6.819, 12.108], [3.538, 3.154, 9.849], [1.594, 2.156, 5.735], [10.28, 0.24, 6.088], [2.362, 7.375, 8.759], [4.719, 8.172, 9.68], [6.962, 2.08, 11.341], [8.092, 7.309, 8.276], [10.121, 0.661, 11.148], [3.779, 2.246, 12.37], [6.976, 3.082, 13.836], [3.715, 9.208, 7.533], [5.204, 5.402, 13.704], [8.944, 8.898, 10.321], [5.203, 6.975, 5.892], [6.01, 5.638, 12.324], [8.313, 3.641, 7.86], [6.296, 10.281, 10.202], [10.144, 9.555, 11.234], [0.012, 2.103, 7.885], [10.383, 6.906, 9.45], [4.516, 6.73, 7.331], [3.172, 1.799, 6.012], [5.078, 5.465, 5.266], [3.427, 1.845, 7.623], [0.762, 6.057, 13.424], [9.919, 3.27, 10.124], [3.462, 0.288, 5.455], [4.916, 3.97, 7.578], [3.961, 9.115, 14.734], [8.282, 1.479, 9.175], [9.313, 2.744, 8.754], [7.527, 6.503, 15.117], [0.502, 9.185, 8.193], [8.653, 9.541, 16.085], [4.336, 4.282, 21.975], [1.859, 2.527, 23.732], [4.668, 6.032, 23.786], [9.918, 2.525, 23.787], [1.86, 6.029, 23.733], [4.44, 4.044, 14.086], [7.426, 8.872, 17.559], [3.225, 9.529, 22.259], [7.108, 9.53, 23.731], [5.813, 7.778, 23.361], [0.562, 4.274, 23.362], [4.336, 0.78, 21.975], [1.808, 7.78, 21.774], [0.561, 7.775, 23.361], [1.389, 7.74, 18.47], [2.065, 2.934, 14.413], [0.564, 0.775, 23.362], [8.476, 9.528, 22.259], [6.281, 5.408, 14.955], [5.479, 9.79, 17.137], [9.588, 0.776, 21.974], [7.52, 4.096, 19.33], [7.058, 7.775, 21.774], [2.312, 4.511, 18.599], [1.859, 9.527, 23.732], [8.902, 9.453, 20.31], [7.11, 6.03, 23.734], [7.632, 0.219, 18.568], [3.975, 6.471, 13.877], [5.88, 3.159, 15.546], [7.823, 5.999, 20.14], [3.45, 9.776, 20.009], [10.35, 7.978, 19.807], [0.675, 4.249, 19.793], [3.225, 6.031, 22.26], [5.811, 0.778, 23.362], [4.667, 9.528, 23.786], [7.106, 2.527, 23.731], [3.248, 8.115, 18.752], [8.38, 0.815, 15.309], [9.919, 6.026, 23.784], [1.808, 4.278, 21.776], [2.64, 9.966, 17.391], [8.475, 2.525, 22.26], [8.476, 6.026, 22.259], [4.665, 2.532, 23.787], [4.245, 1.326, 18.214], [6.051, 2.602, 19.554], [9.245, 8.079, 18.148], [9.586, 4.274, 21.975], [3.197, 2.469, 20.177], [3.226, 2.53, 22.259], [7.058, 0.777, 21.775], [4.299, 3.71, 16.906], [5.81, 4.279, 23.363], [2.341, 4.886, 13.759], [7.056, 4.28, 21.776], [0.136, 6.063, 20.271], [1.808, 0.78, 21.774], [9.587, 7.777, 21.972], [5.895, 6.801, 20.192], [9.183, 2.68, 15.659], [5.661, 5.075, 19.147], [9.426, 0.792, 19.495], [3.783, 6.611, 19.995], [4.337, 7.78, 21.973], [9.918, 9.526, 23.786], [2.209, 0.918, 19.145], [0.65, 10.024, 19.329], [4.414, 3.473, 18.908], [0.611, 2.18, 19.697], [3.924, 7.442, 16.977], [0.428, 1.961, 16.22], [2.347, 4.061, 16.821], [6.948, 7.52, 16.181], [10.026, 1.017, 17.546], [2.038, 2.096, 17.226], [2.524, 5.554, 15.719], [9.303, 2.707, 12.536], [0.726, 7.832, 13.606], [9.495, 4.344, 18.519], [6.675, 1.456, 16.072], [1.331, 8.046, 15.378], [9.105, 4.267, 16.657], [0.538, 4.001, 16.457], [8.536, 2.516, 20.193], [0.31, 9.333, 16.925], [5.998, 8.368, 19.128], [0.204, 0.538, 15.192], [4.181, 0.277, 16.622], [7.912, 0.688, 13.426], [4.284, 1.585, 15.066], [5.757, 0.424, 19.631], [3.202, 7.46, 15.413]]}, "structure_after_r2SCAN": {"cell_angstrom": [10.5, 10.5, 29.0], "elements": "Si Si O O O O Si Si O Si Si Si O O Si O O O O O Si Si Si O Si Si O O Si Si O Si O O O O O Si Si O O O O O O O O O O O Si O Si O O O Si O O O Si O O O O O O O O Si Si O O O O O O O O Hf Hf O Hf Hf O O Hf O O Hf Hf O O O Hf O O O O O O O Hf O O Hf Hf Hf Hf O O Hf Hf O O O Hf Hf O O O O O O Hf O O Hf Hf O O O O Hf O O Hf O O O Hf O Hf O O Ti Ti O O O O O Ti O O O Ti O O Y O O Ti O O Y Ti", "tags": "01010001011101111101010101100000111011110001101110110101101000011001101012222211222222211221121212121111111222211221222111212212121221111122111111111111111111111111111", "positions_angstrom": [[0.085, 1.847, 6.284], [1.021, 8.08, 9.25], [5.733, 1.923, 8.946], [1.48, 2.587, 11.514], [9.48, 2.924, 5.653], [9.494, 8.159, 6.224], [8.336, 3.964, 6.28], [3.555, 9.563, 13.212], [6.788, 7.422, 5.994], [2.983, 3.195, 11.321], [6.874, 1.288, 9.887], [3.412, 1.895, 13.823], [6.843, 3.628, 5.705], [4.485, 9.746, 11.905], [5.486, 9.098, 10.794], [9.065, 5.753, 15.522], [2.952, 4.701, 11.873], [7.936, 7.042, 13.52], [8.656, 5.58, 6.175], [6.446, 8.15, 11.665], [0.212, 9.227, 6.575], [10.416, 2.29, 11.318], [4.4, 2.756, 8.551], [10.179, 9.008, 12.752], [8.275, 7.118, 6.656], [8.883, 7.39, 9.701], [1.109, 8.945, 10.611], [4.267, 8.167, 5.212], [3.259, 9.254, 5.963], [3.869, 7.798, 8.331], [1.657, 8.867, 5.852], [5.261, 3.991, 5.966], [7.58, 3.951, 17.116], [8.21, 6.442, 10.84], [2.497, 8.382, 12.858], [4.216, 2.88, 5.341], [2.758, 0.429, 13.556], [7.836, 2.168, 12.685], [7.221, 6.817, 12.066], [3.546, 3.206, 9.823], [1.594, 2.156, 5.735], [10.28, 0.24, 6.088], [2.362, 7.375, 8.759], [4.739, 8.179, 9.665], [7.002, 2.079, 11.304], [8.092, 7.309, 8.276], [10.238, 0.685, 11.095], [3.906, 2.295, 12.318], [7.112, 3.099, 13.778], [3.715, 9.208, 7.533], [5.36, 5.397, 13.681], [9.012, 8.9, 10.339], [5.203, 6.975, 5.892], [6.146, 5.609, 12.294], [8.313, 3.641, 7.86], [6.389, 10.255, 10.12], [10.221, 9.577, 11.227], [0.012, 2.103, 7.885], [10.408, 6.902, 9.414], [4.516, 6.73, 7.331], [3.172, 1.799, 6.012], [5.078, 5.465, 5.266], [3.427, 1.845, 7.623], [0.948, 6.135, 13.408], [9.969, 3.284, 10.095], [3.462, 0.288, 5.455], [4.916, 3.97, 7.578], [4.2, 9.135, 14.671], [8.308, 1.474, 9.155], [9.313, 2.744, 8.754], [7.714, 6.509, 15.05], [0.502, 9.185, 8.193], [8.908, 9.604, 16.02], [4.663, 4.311, 21.888], [2.186, 2.556, 23.646], [4.995, 6.06, 23.7], [10.245, 2.553, 23.7], [2.186, 6.058, 23.647], [4.588, 4.057, 14.085], [7.727, 8.909, 17.488], [3.552, 9.557, 22.173], [7.435, 9.559, 23.644], [6.14, 7.806, 23.274], [0.888, 4.303, 23.276], [4.662, 0.808, 21.889], [2.135, 7.808, 21.687], [0.888, 7.804, 23.274], [1.685, 7.781, 18.399], [2.252, 2.945, 14.4], [0.891, 0.804, 23.276], [8.803, 9.556, 22.173], [6.451, 5.43, 14.925], [5.752, 9.831, 17.109], [9.915, 0.805, 21.888], [7.811, 4.133, 19.25], [7.385, 7.804, 21.687], [2.556, 4.536, 18.582], [2.186, 9.556, 23.646], [9.204, 9.478, 20.221], [7.437, 6.059, 23.647], [7.936, 0.261, 18.494], [4.149, 6.492, 13.83], [6.112, 3.176, 15.518], [8.133, 6.04, 20.062], [3.769, 9.81, 19.921], [10.63, 8.004, 19.713], [0.906, 4.273, 19.75], [3.551, 6.06, 22.173], [6.138, 0.807, 23.275], [4.994, 9.557, 23.7], [7.433, 2.556, 23.645], [3.545, 8.149, 18.681], [8.638, 0.848, 15.183], [10.246, 6.054, 23.698], [2.135, 4.307, 21.69], [2.913, 10.015, 17.321], [8.802, 2.554, 22.174], [8.802, 6.055, 22.173], [4.992, 2.56, 23.701], [4.52, 1.383, 18.113], [6.343, 2.645, 19.458], [9.54, 8.112, 18.049], [9.913, 4.303, 21.889], [3.525, 2.481, 20.106], [3.552, 2.559, 22.173], [7.385, 0.806, 21.689], [4.542, 3.772, 16.871], [6.137, 4.308, 23.276], [2.48, 4.92, 13.764], [7.382, 4.308, 21.69], [0.434, 6.103, 20.22], [2.135, 0.809, 21.688], [9.913, 7.806, 21.886], [6.2, 6.844, 20.129], [9.435, 2.707, 15.58], [5.966, 5.123, 19.086], [9.727, 0.828, 19.409], [4.081, 6.644, 19.91], [4.664, 7.809, 21.886], [10.245, 9.554, 23.7], [2.498, 0.96, 19.062], [0.95, 10.057, 19.253], [4.702, 3.545, 18.86], [0.918, 2.212, 19.643], [4.217, 7.485, 16.91], [0.697, 2.012, 16.108], [2.598, 4.111, 16.812], [7.214, 7.534, 16.148], [10.346, 1.061, 17.476], [2.288, 2.156, 17.164], [2.743, 5.614, 15.702], [9.385, 2.72, 12.488], [0.926, 7.91, 13.552], [9.761, 4.388, 18.434], [6.945, 1.479, 16.002], [1.58, 8.117, 15.31], [9.359, 4.297, 16.57], [0.795, 4.043, 16.37], [8.852, 2.561, 20.108], [0.59, 9.389, 16.856], [6.314, 8.401, 19.07], [0.418, 0.584, 15.093], [4.457, 0.31, 16.556], [8.036, 0.688, 13.335], [4.524, 1.63, 15.018], [6.041, 0.473, 19.519], [3.432, 7.489, 15.372]]}, "run_times": ["melt and quench of 2 cells with the learned potential PET-MAD, 64 runs (167 atoms): 3,027 to 7,310 s each on 4 vCPUs (AMD EPYC, Intel Xeon).", "r²SCAN relaxation, 128 runs (167 atoms): 113 to 884 s each on 16 vCPUs (AMD EPYC, Intel Xeon).", "HSE06 single point, 4 runs (167 atoms): 478 to 940 s each on 16 vCPUs (AMD EPYC, Intel Xeon)."]}